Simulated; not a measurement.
{"formula": "La3Ta2N5Se2", "space_group": "I4/mmm", "property": "surface energy and band edges", "of": {"face": "(1 0 1)", "terminations": ["TaN, with N at 0.34 Å beneath it as cut", "Se, with La at 0.56 Å beneath it as cut"]}, "method": {"name": "r²SCAN on a slab", "program": "dft"}, "notes": ["The cut breaks 12.0 La–N (2.68 to 2.96 Å), 8.0 La–Se (3.08 Å), 4.0 Ta–N (2.07 Å) and 2.0 Ta–Se (2.89 Å) bonds per nm², for the two new faces together.", "The slab's two sides differ, so its energy and stress are their means, and any pair of numbers is in the order of the terminations.", "The slab is bare and stoichiometric. A learned potential (PET-OMat) chose its cut.", "The values leave out spin–orbit coupling.", "The remaining notes are on the crystal's structure and ground state.", "With spin–orbit coupling a gap in r²SCAN is usually too narrow, so it needn't be nearer the real one than the gap without."], "caution": "Some of these results are doubtful; see the notes after them.", "structure": {"cell": {"a": 4.118, "c": 23.997}, "sites": [["La", "2a", 0, 0, 0], ["La", "4e", 0, 0, 0.1604], ["Ta", "4e", 0, 0, 0.4189], ["N", "2b", 0, 0, 0.5], ["N", "8g", 0, 0.5, 0.0886], ["Se", "4e", 0, 0, 0.2983]], "relaxed_in": "r²SCAN", "starting_structure": "a calculated one from the Alexandria database", "slab": {"atoms": 60, "thickness_A": 20.3, "surface_cell": {"a": 4.12, "b": 12.35, "gamma": 99.6}}}, "values": {"mean_surface_energy_J_per_m2": null, "ionisation_energy_eV": null, "electron_affinity_eV": null}, "ground_state": {"method": "r²SCAN", "program": "dft", "energy_above_hull_meV_per_atom": 0, "magnetic_order": "none"}, "notes_on_the_results": {"notes": ["As cut, the slab seems to have an electric field inside, from a polar cut or from charge that passes between its sides, and it wasn't relaxed. Another termination of this face needn't have one. Such a field tilts a slab's levels, and makes its energy depend on its thickness. So its figures are unreliable, and none is given as a value.", "The remaining notes are on the crystal's structure and ground state.", "In r²SCAN, a gap as narrow as this crystal's is often half the real one, or less."], "on_the_method": {"known_error": "None applies, since it gives no value."}}, "run_times": {"this_property": ["The learned potential PET-OMat, first guess at the structure, which DFT may not use (12 atoms): 8 s on 4 vCPUs (AMD EPYC).", "The learned potential PET-OMat, screening and relaxations of candidate slabs, 4 runs (at most 128 atoms): from 66 s (1 face) to 4.3 min (12 faces) on 16 vCPUs, summing to 9.5 min.", "r²SCAN relaxation in a fixed cell, 6 runs (cell with vacuum): from 53 s (48 atoms, 8 k-points, 6 steps) to 2.6 min (120 atoms, 6 k-points, 8 steps) on 16 vCPUs (AMD EPYC), summing to 9.3 min.", "r²SCAN single point, 17 runs: from 19 s (48 atoms, 6 k-points, cell with vacuum) to 4.3 min (60 atoms, 56 k-points, cell with vacuum) on 16 vCPUs (AMD EPYC), summing to 23 min.", "r²SCAN single point, 3 runs (12 atoms): from 30 s (180 k-points) to 42 s (210 k-points) on 4 vCPUs (AMD EPYC), summing to 1.9 min.", "r²SCAN single point with band energies, 3 runs (cell with vacuum): from 2.0 min (72 atoms, 15 k-points, bands at 22 k-points) to 4.3 min (120 atoms, 12 k-points, bands at 17 k-points) on 16 vCPUs (AMD EPYC), summing to 10 min.", "r²SCAN single point with band energies (12 atoms, 147 k-points, bands at 1 k-point): 13 s on 4 vCPUs (AMD EPYC).", "HSE06 single point with band energies (12 atoms, 147 k-points, bands at 3 k-points): 28 s on 16 vCPUs (AMD EPYC).", "HSE06 single point (12 atoms, 147 k-points): 73 s on 16 vCPUs (AMD EPYC).", "HSE06 single point, 3 runs (cell with vacuum): from 1.9 min (48 atoms, 6 k-points) to 4.4 min (72 atoms, 4 k-points) on 16 vCPUs (AMD EPYC), summing to 11 min.", "Together these used 17 vCPU-hours.", "These runs were for 5 cuts of its faces together."]}}